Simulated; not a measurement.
{"subject": "a clean grain boundary", "material": "Ti (hcp)", "boundary": "Σ7 (0001) twist boundary", "method": "Plane-wave PAW DFT in our DFT code, at 0 K, without vibrations or spin–orbit coupling. The cell is a periodic bicrystal of 84 atoms, with two equivalent boundaries about 14 Å apart. r²SCAN relaxed its atoms (to 0.01 eV/Å, from a shaken start in place of the program's test for saddles) and its third vector, with the other two held at r²SCAN's bulk lattice. The boundary's energy is the bicrystal's excess over the perfect crystal, on the same k-points in the plane. The work of separation is the energy to part one boundary into two faces in the same repeat, so it has no plastic work and no larger reconstruction. The faces are as the cut leaves them, and may keep part of the boundary. r²SCAN relaxed the faces on a coarser mesh, and their energy is on the bicrystal's. The values in PBEsol and RPBE are single points on r²SCAN's structures, scaled evenly to each method's own bulk volume. The bicrystal's mesh has 72 k-points, a Gaussian smearing of 0.15 eV is extrapolated to none, and the smooth cutoff's middle is 450 eV in r²SCAN, 450 eV in PBEsol and 450 eV in RPBE. The search for lower electronic states was on for these energies.", "search": "Potentials only proposed the structures. 1,460 trials, many with annealing, varied the grains' slide and the boundary's number of atoms, in repeats of up to 2 coincidence cells. Most ran on the learned potential NEP89, and the learned potential PET-MAD ranked the best. The first two searches, which were independent, ended on the same energy. r²SCAN relaxed 2 candidates, and this is the lowest that ended soundly, or the simplest within 0.003 J/m² plus 0.7% of it. The cut is the weakest that the potential found among 85 flat and wavy ones.", "lab_check": "This sort missed its lab check, of clean boundaries in metals. The median of three of our higher-energy boundaries stood for a polycrystal. The energies were measured hot, and ours are at 0 K. Works of separation are unchecked.", "our_tests": "These are of samples from all our crystals. Of 62 boundaries searched again, about three times as long and from other seeds, 4 fell by 3 to 5% in energy and no other by over 1%. In 30, grains 1.7 times as thick changed the energy by 1.3% on average (at most 6.5%), and the excess volume by 0.03 Å (10% of its mean). Relaxing 13 again, with no symmetry and the program's own tolerances and test for saddles, left 12 within 0.5%, while one grain of the other transformed. On six, VASP's r²SCAN was within 3% of our DFT code's in the work of separation, and in the energy within 4%, or 0.003 J/m² for a twin of 0.02.", "doubts": ["In our r²SCAN single points the ω phase lies about 15 meV an atom below hcp, so an ω-like core would be favoured."], "geometry": {"disorientation_deg": 21.8, "lower_grain's_directions": {"x": "[3-1-20]", "y": "[-15-40]"}, "r²SCAN_lattice_constants_A": [2.936, 2.936, 4.638], "in_series": ["twist on (0001), at 21.8° (the twist angle)"]}, "boundary_energy_J_m2": {"r²SCAN": 0.387, "PBEsol": 0.359, "RPBE": 0.355}, "work_of_separation_J_m2": {"r²SCAN": 3.56, "PBEsol": 3.99, "RPBE": 3.24}, "agreement": "The methods agree on the sign of the boundary's energy, and span 8% of r²SCAN's value. The methods agree on the sign of the work of separation, and span 21% of r²SCAN's value.", "r²SCAN_plain_faces": {"about": "r²SCAN relaxed the perfect crystal's slab, 14 Å thick or more and in its smallest repeat, at the flat cut on this plane that the potential found weakest. Where the grains' planes differ, it's the mean of their two slabs. The work to those faces is the work of that cleaving less the boundary's energy.", "work_of_cleaving_the_perfect_crystal_J_m2": 3.95, "work_of_separation_to_those_faces_J_m2": 3.56}, "r²SCAN_form": {"about": "A bond joins atoms within 3.52 Å. An atom is disturbed if its nearest shells, of twelve or more atoms, lie, as a root mean square, over a tenth of the shortest bond from their places in either grain. A hole's radius is the distance from its middle to the nearest nucleus. Counts are for one boundary.", "excess_volume_A3_per_A2": 0.07, "repeat_in_coincidence_cells": 1, "repeat's_area_A2": 52.2, "the_boundary's_plane_is": "no mirror or glide plane", "disturbed_atoms_per_nm2": 26.8, "net_bonds_missing_per_nm2": 3.8, "bonds_cut_in_separation_per_nm2": 36.4, "shortest_distances_A": {"bicrystal": {"Ti–Ti": 2.61}, "bulk": {"Ti–Ti": 2.87}}, "roomiest_hole's_radius_A": {"bicrystal": 2.08, "bulk": 2.05}}, "r²SCAN_sites": {"about": "The 3 most disturbed of the boundary's unlike sites, and then the bulk's.", "columns": ["element", "height_over_the_boundary_A", "in_each_repeat", "bonds", "shortest_bond_A", "mean_bond_A", "voronoi_volume_A3", "moment_muB"], "rows": [["Ti", 1.3, 2, 10, 2.61, 2.88, 18.2, 0.04], ["Ti", 1.23, 6, 12, 2.74, 2.92, 17.5, -0.22], ["Ti", 1.2, 6, 12, 2.73, 2.93, 17.6, 0.26], ["Ti", "bulk", null, 12, 2.87, 2.9, 17.3, 0.0]]}, "r²SCAN_structure": {"about": "The relaxed bicrystal, in Cartesian Å. One boundary lies at z = 13.99, and the other at about 0.", "cell": [[6.727, -3.884, 0.0], [6.727, 3.884, 0.0], [0.321, -0.556, 27.97]], "atoms": ["Ti 11.28 -0.02 1.20", "Ti 6.39 -1.60 1.20", "Ti 3.47 -1.16 1.20", "Ti 7.28 3.34 1.23", "Ti 5.49 1.03 1.22", "Ti 8.38 0.63 1.23", "Ti 9.29 -2.22 1.30", "Ti 2.23 -0.04 3.48", "Ti 7.98 -1.08 3.48", "Ti 4.20 2.23 3.48", "Ti 7.05 1.67 3.50", "Ti 5.10 -0.56 3.51", "Ti 6.10 -3.30 3.51", "Ti 9.95 1.08 3.51", "Ti 9.29 -2.22 5.83", "Ti 3.52 -1.12 5.84", "Ti 8.33 0.56 5.84", "Ti 7.37 3.33 5.84", "Ti 6.40 -1.66 5.85", "Ti 11.22 -0.01 5.85", "Ti 5.44 1.11 5.85", "Ti 8.01 -1.11 8.13", "Ti 2.24 0.01 8.13", "Ti 7.05 1.66 8.14", "Ti 5.13 -0.56 8.14", "Ti 6.09 -3.33 8.14", "Ti 9.93 1.12 8.15", "Ti 10.89 -1.67 8.16", "Ti 8.36 0.56 10.47", "Ti 7.36 3.30 10.47", "Ti 3.50 -1.08 10.47", "Ti 6.41 -1.67 10.49", "Ti 9.25 -2.23 10.51", "Ti 5.47 1.08 10.51", "Ti 11.22 0.04 10.51", "Ti 10.89 -1.66 12.68", "Ti 6.18 -3.34 12.76", "Ti 7.97 -1.03 12.76", "Ti 5.08 -0.63 12.76", "Ti 7.06 1.60 12.78", "Ti 9.98 1.16 12.78", "Ti 2.17 0.02 12.78", "Ti 7.99 -2.29 15.19", "Ti 5.08 -2.73 15.19", "Ti 6.15 0.02 15.19", "Ti 8.88 0.55 15.21", "Ti 3.25 -0.63 15.21", "Ti 7.09 2.85 15.21", "Ti 10.89 -1.67 15.29", "Ti 5.81 1.66 17.46", "Ti 10.56 0.04 17.46", "Ti 2.86 1.08 17.46", "Ti 8.65 2.22 17.48", "Ti 6.70 -3.32 17.50", "Ti 7.70 -0.58 17.50", "Ti 4.82 -1.09 17.50", "Ti 10.89 -1.67 19.81", "Ti 6.10 0.00 19.82", "Ti 7.04 2.77 19.83", "Ti 8.97 0.55 19.83", "Ti 5.12 -2.77 19.83", "Ti 8.01 -2.23 19.84", "Ti 3.20 -0.55 19.84", "Ti 10.57 -0.01 22.12", "Ti 5.76 1.67 22.12", "Ti 8.65 2.21 22.12", "Ti 6.73 -3.33 22.13", "Ti 4.81 -1.11 22.13", "Ti 7.68 -0.56 22.13", "Ti 9.61 -2.77 22.14", "Ti 8.95 0.53 24.46", "Ti 7.08 2.77 24.46", "Ti 6.07 0.03 24.46", "Ti 5.13 -2.78 24.47", "Ti 10.92 -1.63 24.49", "Ti 3.21 -0.59 24.49", "Ti 7.97 -2.21 24.49", "Ti 9.61 -2.77 26.67", "Ti 4.89 -1.10 26.74", "Ti 10.52 0.08 26.75", "Ti 6.69 -3.41 26.75", "Ti 8.70 2.17 26.77", "Ti 5.78 1.73 26.77", "Ti 7.62 -0.57 26.77"]}, "notes_on_the_results": {"doubts": ["In r²SCAN the bicrystal is spin-polarised.", "In r²SCAN and RPBE the cleaved cell is spin-polarised."]}, "run_times": ["search for the boundary's low forms, on the learned potential NEP89 (in LAMMPS) and the learned potential PET-MAD, 2 runs: 428 to 456 s each on 16 vCPUs (AMD EPYC, Intel Xeon).", "r²SCAN relaxation of the bulk, in our DFT code (2 atoms): 21 s on 16 vCPUs (AMD EPYC).", "r²SCAN relaxation of one form of the boundary, with single points of it and of the perfect crystal, in our DFT code, 2 runs (84 atoms): 243 to 278 s each on 16 vCPUs (AMD EPYC).", "r²SCAN single points of the bicrystal and the perfect crystal, in our DFT code (84 atoms): 13,008 s on 16 vCPUs (Intel Xeon).", "search for the weakest cut, on the learned potential PET-MAD (84 atoms): 54 s on 16 vCPUs (Intel Xeon).", "r²SCAN relaxation and single point of the cleaved cell, in our DFT code (84 atoms): 25,233 s on 16 vCPUs (Intel Xeon).", "PBEsol relaxation of the bulk, in our DFT code (2 atoms): 16 s on 16 vCPUs (AMD EPYC).", "PBEsol single points of the bicrystal and the perfect crystal, in our DFT code (84 atoms): 40 s on one H100.", "PBEsol single point of the cleaved cell, in our DFT code (84 atoms): 97 s on one H100.", "RPBE relaxation of the bulk, in our DFT code (2 atoms): 20 s on 16 vCPUs (AMD EPYC).", "RPBE single points of the bicrystal and the perfect crystal, in our DFT code (84 atoms): 33 s on one H100.", "RPBE single point of the cleaved cell, in our DFT code (84 atoms): 55 s on one H100.", "search for the perfect crystal's weakest flat cut, on the learned potential PET-MAD (8 atoms): 22 s on 8 vCPUs (Intel Xeon).", "r²SCAN relaxation and single point of the cleaved cell, in our DFT code (8 atoms): 214 s on 8 vCPUs (AMD EPYC 9755)."]}